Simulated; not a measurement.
{"formula": "Rb3CrPu2Te6", "space_group": "C2/m", "property": "magnetic ground state among collinear orders", "method": {"name": "r²SCAN+rVV10", "program": "dft", "known_error": "On compounds of Ce, Yb and the actinides in our tests, it told rightly whether a magnet has a net moment or is an antiferromagnet in 29 of 41, and gave moments to 30 of 43 that have no magnetic order."}, "notes": ["The moments are spins alone, and a site's is that within a sphere whose radius is about 0.4 of its atom's shortest bond.", "A label such as Te1 counts that element's sites, in the structure's order.", "The values with spin–orbit coupling rest on a further run, with no atom moved and the spins started along c. All the others leave it out. A small change in an actinide's spin doesn't show that the coupling matters little.", "A partly filled 5f shell has several states in r²SCAN, and a calculation can end in one that is up to 0.1 eV per atom above the lowest, with another gap and another ranking of the magnetic orders.", "The moments on plutonium are the spins alone, without the orbital moment, which opposes the spin and is usually as large or larger. The real moments on plutonium, and their order, may be quite different, or they may vanish. With five 5f electrons plutonium's real moment is about 1 μB at most, and with six it is zero, so a larger spin here doesn't mean a larger real moment.", "The ground state's band edges weren't searched for again with spin–orbit coupling, so its gap with that may be too wide. The ground state's two gaps alone don't show whether spin–orbit coupling has inverted the bands.", "With moments on an open 5f shell, the gap in r²SCAN+rVV10 was typically one to two thirds of HSE06's in our tests, both without spin–orbit coupling, which may narrow them.", "With spin–orbit coupling a gap in r²SCAN+rVV10 is usually too narrow, unless the bands are inverted, so it needn't be nearer the real one than the gap without."], "caution": "Some of these results are doubtful; see the notes after them.", "values": {"magnetic_order": "antiferromagnetic", "kind_of_order_is_decided_in_this_method": true, "net_moment_μB_per_formula_unit": 0.0, "site_moments_μB": {"Cr": [3.34, -3.34], "Pu": [4.97, -4.97], "Te1": [0.11, -0.11], "Te2": [0.11, -0.11]}, "with_spin_orbit": {"sizes_of_spin_moments_μB": {"Cr": 3.37, "Pu": 4.78}}, "without_it_on_the_same_k_points": {"sizes_of_spin_moments_μB": {"Cr": 3.34, "Pu": 4.98}}, "list_of_orders": [{"order": "the ground state's order (spins opposed in none of the Pu–Pu pairs at 4.43 Å, none of the Cr–Pu pairs at 4.45 Å and half at 8.72 Å)", "energy_meV_per_magnetic_atom": -7.8}, {"order": "parallel spins", "energy_meV_per_magnetic_atom": 0}, {"order": "spins opposed in none of the Pu–Pu pairs at 4.43 Å, none of the Cr–Pu pairs at 4.45 Å and all at 8.72 Å", "energy_meV_per_magnetic_atom": 0.0}, {"order": "spins opposed in all of the Pu–Pu pairs at 4.43 Å, half of the Cr–Pu pairs at 4.45 Å and half at 8.72 Å", "energy_meV_per_magnetic_atom": 19.1}, {"order": "Cr opposed to Pu (spins opposed in none of the Pu–Pu pairs at 4.43 Å, all of the Cr–Pu pairs at 4.45 Å and all at 8.72 Å)", "energy_meV_per_magnetic_atom": 35}]}, "structure": {"cell": {"a": 7.735, "b": 13.403, "c": 8.732, "beta": 107.23}, "sites": [["Rb", "2a", 0, 0, 0], ["Rb", "4g", 0, 0.3241, 0], ["Cr", "2d", 0, 0.5, 0.5], ["Pu", "4h", 0, 0.1654, 0.5], ["Te", "4i", 0.2608, 0, 0.6971], ["Te", "8j", 0.2169, 0.3471, 0.6923]], "relaxed_in": "r²SCAN+rVV10", "starting_structure": "a calculated one from the Alexandria database"}, "ground_state": {"method": "r²SCAN+rVV10", "program": "dft", "energy_above_hull_meV_per_atom": 38}, "notes_on_the_results": {"notes": ["By their coarse meshes of k-points, the list's energies can be several meV off.", "Spins are parallel out to 7.74 Å, and opposed in half of the Cr–Pu pairs at 8.72 Å and in half of the Cr–Cr pairs at 8.73 Å. The spins form (001) layers 8.3 Å apart, two up and two down.", "This is the lowest state found from 12 collinear starts. The list's distances and energies, per Cr or Pu atom, are from rougher runs with fewer k-points, on the structure relaxed from parallel spins. With the two compared states relaxed and with the full k-points, this state lies 9.4 meV per Cr or Pu atom below parallel spins. The list leaves out further states, from +14.9 up.", "In its magnetic order, a distortion shifts atoms by up to 0.02 Å, which is averaged out in the structure that is given."]}}